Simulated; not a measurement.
{"formula": "HfNbRu2", "space_group": "P4/mmm", "property": "optical response and colour of a metal", "method": {"name": "r²SCAN", "program": "dft", "known_error": "In our tests on 21 metals, its reflectance near 633 nm missed the measured one by 4 percentage points in the median, but by 19 to 28 in copper, TiN and AuAl₂, and in an earlier test by 38 in VN."}, "notes": ["The spectrum is that of independent particles, without local fields or spin–orbit coupling. The free electrons' damping isn't calculated, but taken as 0.1 eV. The transitions between bands are smeared by 0.1 eV, and their lifetimes, which would smooth peaks and dips, are left out.", "A reflectance is a flat surface's at normal incidence, and the colour is that of its mirror reflection in daylight. They and ε are means over polarisations. The film is free-standing and has that mean ε, and the sunlight is AM1.5G. The sphere is far smaller than the wavelength, and a value for a range is a mean over photon energy. The dip is the lowest clear local minimum from 390 to 750 nm, and its place is only rough.", "These are the figures of the magnetic order that is given, and can change much with that order. The plasma energy and colour can be far off if the moments are false.", "The lowest plasmon is taken as the first energy at which ε₁ rises through zero with an ε₂ under 2, or under 5 if that zero is sharp. The strongest peak of energy loss can lie far higher. Over 8 eV ε₁ often grazes zero, so the plasmon can be many eV wide, and another zero could have counted. Its energy hasn't been tested against measurement."], "caution": "The crystal's structure or ground state is in some doubt; see the notes after the results.", "structure": {"cell": {"a": 4.535, "c": 3.167}, "sites": [["Hf", "1a", 0, 0, 0], ["Nb", "1c", 0.5, 0.5, 0], ["Ru", "2e", 0, 0.5, 0.5]], "relaxed_in": "r²SCAN", "starting_structure": "a calculated one from the Alexandria database"}, "values": {"unscreened_plasma_energy_of_free_electrons_eV": 5.15, "least_unscreened_plasma_energy_over_polarisations_eV": 4.99, "polarisation_of_plasmon_and_onset": "none, as they are those of the mean ε", "lowest_plasmon_eV": 17.55, "interband_onset_eV": null, "reflectance_percent": {"450 nm": 55, "550 nm": 54, "633 nm": 52, "650 nm": 51}, "permittivity_at_633_nm": {"ε1": 13, "ε2": 23}, "dip_in_reflectance": {"wavelength_nm": 740, "reflectance_percent": 48}, "interband_ε2": {"0.5 eV": 54, "0.75 eV": 35, "1 eV": 27, "1.25 eV": 23, "1.5 eV": 20, "2 eV": 24, "3 eV": 26, "5 eV": 15}, "colour_CIELAB": {"L*": 78, "a*": -1, "b*": -1, "C*": 2}, "sunlight_absorbed_by_an_opaque_piece_percent": 42, "daylight_through_a_10_nm_film_percent": 16, "width_of_hyperbolic_range_eV": 0.0, "absorption_of_a_small_sphere_in_water_um2_per_um3": {"400 to 700 nm": 8.4, "700 to 1350 nm": 5.5}, "mean_interband_ε2_from_800_to_2500_nm": 30}, "ground_state": {"method": "r²SCAN", "program": "dft", "energy_above_hull_meV_per_atom": 66, "magnetic_order": "ferromagnetic", "kind_of_order_is_decided_in_this_method": false}, "notes_on_the_results": {"notes": ["The free electrons' plasma energy is 5.15 eV (5.0 across c and 5.5 along c). The mean ε₁ first rises through zero at 1.30 eV, but with an ε₂ of 24 that is too damped to count as a plasmon. The lowest zero that is sharp, or has little loss, is the plasmon at 17.55 eV.", "Up to 8 eV, the mean ε₂ of the transitions between bands has a local peak of 27 at 2.8 eV. It is already over 1 at 0.3 eV, the lowest energy that is looked at, so no onset is given. A clear window, in which it stays under 1 just above the plasmon, is looked for only where the plasmon lies under 5 eV.", "The absorption of a small sphere of it in water has no strong, clear peak between 0.5 and 5 eV, but rises to 36 μm² per μm³ by 5 eV. The sphere's plasmon needs ε₁ near −3.5 and a small ε₂.", "From 3.04 eV to 3.45 eV, ε₁ is negative for one polarisation and positive for another, and that is the widest of several such stretches. But to count as hyperbolic it has to be larger in size than ε₂ in both, and no such range is 0.05 eV wide. Within that stretch it comes nearest at 3.36 eV, where ε is −2.1 + 23i across c and 2.7 + 26i along c.", "The remaining notes are on the crystal's structure and ground state.", "The magnetic order is undecided, since the lowest states are too close to rank with confidence. DFT often gives a metal weak moments that the real one lacks, so this one's may not be real."]}, "run_times": {"this_property": ["r²SCAN single point with independent-particle optics (4 atoms, 3,328 k-points, 832-point k-mesh for the optics, 79 bands, k·p interpolation between the k-points, spin-polarised): 6.1 min on 4 vCPUs (Intel Xeon)."]}}